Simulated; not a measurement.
{"formula": "C30H35N3O4", "space_group": "P1", "property": "electric field gradients and quadrupole couplings", "method": {"name": "r²SCAN+rVV10", "program": "dft", "known_error": "In our tests on 74 crystals, 83 quadrupole couplings of various elements lay typically 10% from the measured ones, and within 25% four times in five, though small ones can be far off."}, "notes": ["The gradients are for atoms at rest. Vzz is the tensor's principal value of largest size. A coupling is the size of eQVzz/h, for the isotope's tabulated quadrupole moment Q (Stone, IAEA, INDC(NDS)-0833, 2021). A site's number counts its element's sites in the structure's order.", "Our tests had no ²H, and no ¹⁴N in a molecule. Where water or a CH₃, NH₃ or NH₄ group turns, a measured coupling is an average, and can be far smaller.", "The remaining notes are on the crystal's structure and ground state.", "In a crystal of molecules, the gap in r²SCAN+rVV10 was typically 35 to 45% narrower than by G₀W₀ in our tests."], "caution": "Some of these results are doubtful; see the notes after them.", "values": {"sites": {"C1": {"Vzz_1e21_V_per_m2": -0.48, "asymmetry": 0.44}, "C2": {"Vzz_1e21_V_per_m2": 3.76, "asymmetry": 0.17}, "C3": {"Vzz_1e21_V_per_m2": 2.24, "asymmetry": 0.08}, "C4": {"Vzz_1e21_V_per_m2": 1.91, "asymmetry": 0.46}, "C5": {"Vzz_1e21_V_per_m2": 0.58, "asymmetry": 0.64}, "C6": {"Vzz_1e21_V_per_m2": 0.67, "asymmetry": 0.99}, "C7": {"Vzz_1e21_V_per_m2": 3.39, "asymmetry": 0.07}, "C8": {"Vzz_1e21_V_per_m2": 2.66, "asymmetry": 0.42}, "C9": {"Vzz_1e21_V_per_m2": 2.17, "asymmetry": 0.45}, "C10": {"Vzz_1e21_V_per_m2": 2.33, "asymmetry": 0.29}, "C11": {"Vzz_1e21_V_per_m2": 3.1, "asymmetry": 0.09}, "C12": {"Vzz_1e21_V_per_m2": 0.5, "asymmetry": 0.6}, "C13": {"Vzz_1e21_V_per_m2": 1.94, "asymmetry": 0.1}, "C14": {"Vzz_1e21_V_per_m2": 1.92, "asymmetry": 0.93}, "C15": {"Vzz_1e21_V_per_m2": 2.79, "asymmetry": 0.17}, "C16": {"Vzz_1e21_V_per_m2": 1.73, "asymmetry": 0.77}, "C17": {"Vzz_1e21_V_per_m2": -0.72, "asymmetry": 0.85}, "C18": {"Vzz_1e21_V_per_m2": 2.74, "asymmetry": 0.18}, "C19": {"Vzz_1e21_V_per_m2": 4.42, "asymmetry": 0.12}, "C20": {"Vzz_1e21_V_per_m2": -1.6, "asymmetry": 0.15}, "C21": {"Vzz_1e21_V_per_m2": 1.86, "asymmetry": 0.39}, "C22": {"Vzz_1e21_V_per_m2": -1.97, "asymmetry": 0.05}, "C23": {"Vzz_1e21_V_per_m2": 3.08, "asymmetry": 0.12}, "C24": {"Vzz_1e21_V_per_m2": -3.25, "asymmetry": 0.55}, "C25": {"Vzz_1e21_V_per_m2": 3.08, "asymmetry": 0.27}, "C26": {"Vzz_1e21_V_per_m2": -2.74, "asymmetry": 0.73}, "C27": {"Vzz_1e21_V_per_m2": 2.65, "asymmetry": 0.23}, "C28": {"Vzz_1e21_V_per_m2": -2.01, "asymmetry": 0.45}, "C29": {"Vzz_1e21_V_per_m2": -0.59, "asymmetry": 0.96}, "C30": {"Vzz_1e21_V_per_m2": 4.42, "asymmetry": 0.11}, "H1": {"Vzz_1e21_V_per_m2": 2.67, "asymmetry": 0.03, "isotope": "2H", "quadrupole_coupling_size_MHz": 0.184, "highest_NQR_line_MHz": 0.14}, "H2": {"Vzz_1e21_V_per_m2": 2.78, "asymmetry": 0.07, "isotope": "2H", "quadrupole_coupling_size_MHz": 0.192, "highest_NQR_line_MHz": 0.148}, "H3": {"Vzz_1e21_V_per_m2": 2.74, "asymmetry": 0.03, "isotope": "2H", "quadrupole_coupling_size_MHz": 0.189, "highest_NQR_line_MHz": 0.143}, "H4": {"Vzz_1e21_V_per_m2": 2.71, "asymmetry": 0.02, "isotope": "2H", "quadrupole_coupling_size_MHz": 0.187, "highest_NQR_line_MHz": 0.142}, "H5": {"Vzz_1e21_V_per_m2": 2.68, "asymmetry": 0.03, "isotope": "2H", "quadrupole_coupling_size_MHz": 0.185, "highest_NQR_line_MHz": 0.14}, "H6": {"Vzz_1e21_V_per_m2": 2.82, "asymmetry": 0.08, "isotope": "2H", "quadrupole_coupling_size_MHz": 0.195, "highest_NQR_line_MHz": 0.15}, "H7": {"Vzz_1e21_V_per_m2": 2.76, "asymmetry": 0.06, "isotope": "2H", "quadrupole_coupling_size_MHz": 0.191, "highest_NQR_line_MHz": 0.146}, "H8": {"Vzz_1e21_V_per_m2": 2.63, "asymmetry": 0.06, "isotope": "2H", "quadrupole_coupling_size_MHz": 0.182, "highest_NQR_line_MHz": 0.139}, "H9": {"Vzz_1e21_V_per_m2": 2.68, "asymmetry": 0.05, "isotope": "2H", "quadrupole_coupling_size_MHz": 0.185, "highest_NQR_line_MHz": 0.141}, "H10": {"Vzz_1e21_V_per_m2": 3.04, "asymmetry": 0.16, "isotope": "2H", "quadrupole_coupling_size_MHz": 0.21, "highest_NQR_line_MHz": 0.166}, "H11": {"Vzz_1e21_V_per_m2": 2.74, "asymmetry": 0.03, "isotope": "2H", "quadrupole_coupling_size_MHz": 0.19, "highest_NQR_line_MHz": 0.144}, "H12": {"Vzz_1e21_V_per_m2": 2.82, "asymmetry": 0.06, "isotope": "2H", "quadrupole_coupling_size_MHz": 0.195, "highest_NQR_line_MHz": 0.149}, "H13": {"Vzz_1e21_V_per_m2": 2.99, "asymmetry": 0.12, "isotope": "2H", "quadrupole_coupling_size_MHz": 0.207, "highest_NQR_line_MHz": 0.161}, "H14": {"Vzz_1e21_V_per_m2": 2.83, "asymmetry": 0.07, "isotope": "2H", "quadrupole_coupling_size_MHz": 0.196, "highest_NQR_line_MHz": 0.15}, "H15": {"Vzz_1e21_V_per_m2": 2.89, "asymmetry": 0.08, "isotope": "2H", "quadrupole_coupling_size_MHz": 0.199, "highest_NQR_line_MHz": 0.153}, "H16": {"Vzz_1e21_V_per_m2": 2.89, "asymmetry": 0.07, "isotope": "2H", "quadrupole_coupling_size_MHz": 0.2, "highest_NQR_line_MHz": 0.153}, "H17": {"Vzz_1e21_V_per_m2": 2.67, "asymmetry": 0.07, "isotope": "2H", "quadrupole_coupling_size_MHz": 0.184, "highest_NQR_line_MHz": 0.141}, "H18": {"Vzz_1e21_V_per_m2": 2.56, "asymmetry": 0.05, "isotope": "2H", "quadrupole_coupling_size_MHz": 0.177, "highest_NQR_line_MHz": 0.135}, "H19": {"Vzz_1e21_V_per_m2": 2.83, "asymmetry": 0.07, "isotope": "2H", "quadrupole_coupling_size_MHz": 0.196, "highest_NQR_line_MHz": 0.15}, "H20": {"Vzz_1e21_V_per_m2": 2.73, "asymmetry": 0.03, "isotope": "2H", "quadrupole_coupling_size_MHz": 0.188, "highest_NQR_line_MHz": 0.143}, "H21": {"Vzz_1e21_V_per_m2": 2.69, "asymmetry": 0.04, "isotope": "2H", "quadrupole_coupling_size_MHz": 0.186, "highest_NQR_line_MHz": 0.142}, "H22": {"Vzz_1e21_V_per_m2": 2.86, "asymmetry": 0.1, "isotope": "2H", "quadrupole_coupling_size_MHz": 0.198, "highest_NQR_line_MHz": 0.153}, "H23": {"Vzz_1e21_V_per_m2": 2.76, "asymmetry": 0.02, "isotope": "2H", "quadrupole_coupling_size_MHz": 0.191, "highest_NQR_line_MHz": 0.144}, "H24": {"Vzz_1e21_V_per_m2": 2.95, "asymmetry": 0.09, "isotope": "2H", "quadrupole_coupling_size_MHz": 0.204, "highest_NQR_line_MHz": 0.157}, "H25": {"Vzz_1e21_V_per_m2": 2.86, "asymmetry": 0.06, "isotope": "2H", "quadrupole_coupling_size_MHz": 0.198, "highest_NQR_line_MHz": 0.151}, "H26": {"Vzz_1e21_V_per_m2": 2.73, "asymmetry": 0.03, "isotope": "2H", "quadrupole_coupling_size_MHz": 0.189, "highest_NQR_line_MHz": 0.143}, "H27": {"Vzz_1e21_V_per_m2": 2.72, "asymmetry": 0.02, "isotope": "2H", "quadrupole_coupling_size_MHz": 0.188, "highest_NQR_line_MHz": 0.142}, "H28": {"Vzz_1e21_V_per_m2": 3.06, "asymmetry": 0.1, "isotope": "2H", "quadrupole_coupling_size_MHz": 0.212, "highest_NQR_line_MHz": 0.164}, "H29": {"Vzz_1e21_V_per_m2": 2.91, "asymmetry": 0.07, "isotope": "2H", "quadrupole_coupling_size_MHz": 0.201, "highest_NQR_line_MHz": 0.154}, "H30": {"Vzz_1e21_V_per_m2": 2.19, "asymmetry": 0.17, "isotope": "2H", "quadrupole_coupling_size_MHz": 0.151, "highest_NQR_line_MHz": 0.119}, "H31": {"Vzz_1e21_V_per_m2": 2.71, "asymmetry": 0.07, "isotope": "2H", "quadrupole_coupling_size_MHz": 0.188, "highest_NQR_line_MHz": 0.144}, "H32": {"Vzz_1e21_V_per_m2": 2.65, "asymmetry": 0.08, "isotope": "2H", "quadrupole_coupling_size_MHz": 0.183, "highest_NQR_line_MHz": 0.141}, "H33": {"Vzz_1e21_V_per_m2": 2.66, "asymmetry": 0.05, "isotope": "2H", "quadrupole_coupling_size_MHz": 0.184, "highest_NQR_line_MHz": 0.14}, "H34": {"Vzz_1e21_V_per_m2": 2.75, "asymmetry": 0.06, "isotope": "2H", "quadrupole_coupling_size_MHz": 0.19, "highest_NQR_line_MHz": 0.145}, "H35": {"Vzz_1e21_V_per_m2": 2.69, "asymmetry": 0.08, "isotope": "2H", "quadrupole_coupling_size_MHz": 0.186, "highest_NQR_line_MHz": 0.143}, "O1": {"Vzz_1e21_V_per_m2": -12.3, "asymmetry": 0.83, "isotope": "17O", "quadrupole_coupling_size_MHz": 7.62, "highest_NQR_line_MHz": 2.07}, "O2": {"Vzz_1e21_V_per_m2": 19.0, "asymmetry": 0.98, "isotope": "17O", "quadrupole_coupling_size_MHz": 11.7, "highest_NQR_line_MHz": 3.11}, "O3": {"Vzz_1e21_V_per_m2": 17.0, "asymmetry": 0.91, "isotope": "17O", "quadrupole_coupling_size_MHz": 10.5, "highest_NQR_line_MHz": 2.82}, "O4": {"Vzz_1e21_V_per_m2": 17.5, "asymmetry": 0.75, "isotope": "17O", "quadrupole_coupling_size_MHz": 10.9, "highest_NQR_line_MHz": 2.99}, "N1": {"Vzz_1e21_V_per_m2": -11.0, "asymmetry": 0.05, "Vzz_axis": "at 74° to its shortest bond (to C)", "isotope": "14N", "quadrupole_coupling_size_MHz": 5.46, "highest_NQR_line_MHz": 4.16}, "N2": {"Vzz_1e21_V_per_m2": -6.94, "asymmetry": 0.25, "Vzz_axis": "at 50° to its shortest bond (to C)", "isotope": "14N", "quadrupole_coupling_size_MHz": 3.43, "highest_NQR_line_MHz": 2.79}, "N3": {"Vzz_1e21_V_per_m2": 3.1, "asymmetry": 0.96, "Vzz_axis": "at 89° to the line to its nearest atom, an H", "isotope": "14N", "quadrupole_coupling_size_MHz": 1.53, "highest_NQR_line_MHz": 1.52}}}, "structure": {"cell": {"a": 7.16, "b": 9.387, "c": 9.357, "alpha": 103.71, "beta": 93.49, "gamma": 94.05}, "sites": [["C", "1a", 0, 0, 0], ["C", "1a", 0.003, 0.1302, 0.9297], ["C", "1a", 0.0949, 0.4909, 0.6982], ["C", "1a", 0.1347, 0.4552, 0.9485], ["C", "1a", 0.1551, 0.3647, 0.1861], ["C", "1a", 0.1756, 0.6198, 0.0333], ["C", "1a", 0.2225, 0.3477, 0.0317], ["C", "1a", 0.2784, 0.3019, 0.2852], ["C", "1a", 0.3663, 0.6565, 0.1175], ["C", "1a", 0.4001, 0.4476, 0.7942], ["C", "1a", 0.3952, 0.8587, 0.7145], ["C", "1a", 0.4344, 0.384, 0.0406], ["C", "1a", 0.441, 0.795, 0.201], ["C", "1a", 0.4598, 0.2795, 0.269], ["C", "1a", 0.4606, 0.7516, 0.6039], ["C", "1a", 0.4764, 0.5423, 0.1199], ["C", "1a", 0.5021, 0.3576, 0.8843], ["C", "1a", 0.5062, 0.9178, 0.8458], ["C", "1a", 0.5558, 0.3127, 0.1403], ["C", "1a", 0.5727, 0.2238, 0.3751], ["C", "1a", 0.6185, 0.8132, 0.2774], ["C", "1a", 0.6411, 0.1289, 0.5583], ["C", "1a", 0.638, 0.7043, 0.6249], ["C", "1a", 0.6467, 0.5569, 0.2007], ["C", "1a", 0.6849, 0.8721, 0.8678], ["C", "1a", 0.7274, 0.6948, 0.2774], ["C", "1a", 0.7488, 0.7649, 0.7552], ["C", "1a", 0.7657, 0.2265, 0.3924], ["C", "1a", 0.8036, 0.9303, 0.0109], ["C", "1a", 0.9864, 0.8439, 0.4199], ["H", "1a", -0.0181, 0.4302, 0.9368], ["H", "1a", 0.0114, 0.3143, 0.176], ["H", "1a", 0.086, 0.9184, 0.9383], ["H", "1a", 0.0706, 0.0375, 0.1114], ["H", "1a", 0.0666, 0.6483, 0.1099], ["H", "1a", 0.1303, 0.8295, 0.4539], ["H", "1a", 0.129, 0.4441, 0.5853], ["H", "1a", 0.132, 0.6103, 0.7215], ["H", "1a", 0.1422, 0.4809, 0.238], ["H", "1a", 0.1764, 0.2274, 0.6918], ["H", "1a", 0.1595, 0.6883, 0.9543], ["H", "1a", 0.2173, 0.2755, 0.3804], ["H", "1a", 0.2732, 0.1421, 0.5538], ["H", "1a", 0.2593, 0.8997, 0.6988], ["H", "1a", 0.3629, 0.8912, 0.2079], ["H", "1a", 0.3758, 0.7048, 0.5011], ["H", "1a", 0.433, 0.4152, 0.6788], ["H", "1a", 0.4462, 0.5656, 0.8342], ["H", "1a", 0.4518, 1, 0.9317], ["H", "1a", 0.4769, 0.2404, 0.8308], ["H", "1a", 0.618, 0.2161, 0.079], ["H", "1a", 0.631, 0.0747, 0.6477], ["H", "1a", 0.6534, 0.3886, 0.892], ["H", "1a", 0.6723, 0.9224, 0.3388], ["H", "1a", 0.6898, 0.6201, 0.5397], ["H", "1a", 0.7275, 1.009, 0.0864], ["H", "1a", 0.8191, 0.8391, 0.0639], ["H", "1a", 0.8742, 0.2708, 0.3367], ["H", "1a", 0.8869, 0.7279, 0.7708], ["H", "1a", 0.942, 0.1516, 0.547], ["H", "1a", 0.9125, 0.89, 0.5166], ["H", "1a", 0.9033, 0.2078, -0.0218], ["H", "1a", 0.9622, 0.0938, 0.811], ["H", "1a", 0.9437, 0.4701, 0.7037], ["H", "1a", 0.9877, 0.9189, 0.3463], ["O", "1a", 0.1594, 0.1387, 0.6085], ["O", "1a", 0.1896, 0.1988, 0.9477], ["O", "1a", 0.7174, 0.4245, 0.1959], ["O", "1a", 0.9024, 0.7016, 0.3455], ["N", "1a", 0.1963, 0.4202, 0.7976], ["N", "1a", 0.4968, 0.1617, 0.481], ["N", "1a", 0.8061, 0.1666, 0.5089]], "relaxed_in": "r²SCAN+rVV10", "starting_structure": "a measured one from the Crystallography Open Database"}, "ground_state": {"method": "r²SCAN+rVV10", "program": "dft", "energy_above_hull_meV_per_atom": 176, "magnetic_order": "none"}, "notes_on_the_results": {"notes": ["By Löwdin's projections, N1's p orbital along the axis of Vzz holds 1.65 electrons, and the two across it 1.14 each on average; N2's p orbital along the axis of Vzz holds 1.54 electrons, and the two across it 1.20 each on average; N3's p orbital along the axis of Vzz holds 1.19 electrons, and the two across it 1.40 each on average. These counts move charge from anions to cations, so they compare only between sites with like neighbours, and to about 0.03 electron. In our tests such counts followed large changes of a gradient, but not always those of about 10%.", "Where the asymmetry is near 1, Vzz's sign and axis say little.", "The remaining notes are on the crystal's structure and ground state.", "Its volume ends 6% smaller than in the measured structure from which it began. The calculation leaves out thermal and zero-point expansion."]}, "run_times": {"this_property": ["r²SCAN+rVV10 single point with electric field gradients (72 atoms, 72 k-points): 52 s on 16 vCPUs (AMD EPYC).", "r²SCAN+rVV10 single point (72 atoms, 72 k-points): 79 s on 16 vCPUs (Intel Xeon).", "Together these used 35 vCPU-minutes."]}}